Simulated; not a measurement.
{"formula": "LaZn2Ga4", "space_group": "Cmmm", "property": "optical response and colour of a metal", "method": {"name": "r²SCAN", "program": "dft", "known_error": "In our tests on 21 metals, its reflectance near 633 nm missed the measured one by 4 percentage points in the median, but by 19 to 28 in copper, TiN and AuAl₂, and in an earlier test by 38 in VN."}, "notes": ["The spectrum is that of independent particles, without local fields or spin–orbit coupling. The free electrons' damping isn't calculated, but taken as 0.1 eV. The transitions between bands are smeared by 0.1 eV, and their lifetimes, which would smooth peaks and dips, are left out.", "A reflectance is a flat surface's at normal incidence, and the colour is that of its mirror reflection in daylight. They and ε are means over polarisations. The film is free-standing and has that mean ε, and the sunlight is AM1.5G. The sphere is far smaller than the wavelength, and a value for a range is a mean over photon energy.", "r²SCAN misplaces the f levels of La, so the transitions from or to them are unreliable.", "The lowest plasmon is taken as the first energy at which ε₁ rises through zero with an ε₂ under 2, or under 5 if that zero is sharp. The strongest peak of energy loss can lie far higher. Over 8 eV ε₁ often grazes zero, so the plasmon can be many eV wide, and another zero could have counted. Its energy hasn't been tested against measurement."], "values": {"unscreened_plasma_energy_of_free_electrons_eV": 6.25, "least_unscreened_plasma_energy_over_polarisations_eV": 3.69, "polarisation_of_plasmon_and_onset": "along a", "lowest_plasmon_eV": 13.11, "interband_onset_eV": null, "reflectance_percent": {"450 nm": 68, "550 nm": 69, "633 nm": 73, "650 nm": 74}, "permittivity_at_633_nm": {"ε1": -17, "ε2": 22}, "interband_ε2": {"0.5 eV": 108, "0.75 eV": 76, "1 eV": 52, "1.25 eV": 42, "1.5 eV": 37, "2 eV": 21, "3 eV": 16, "5 eV": 5.6}, "plasmonic_quality_−ε1/ε2_at_633_nm": 0.76, "colour_CIELAB": {"L*": 87, "a*": 2, "b*": 2, "C*": 3}, "sunlight_absorbed_by_an_opaque_piece_percent": 26, "daylight_through_a_10_nm_film_percent": 18, "width_of_hyperbolic_range_eV": 0.0, "absorption_of_a_small_sphere_in_water_um2_per_um3": {"400 to 700 nm": 10, "700 to 1350 nm": 2.3}, "mean_interband_ε2_from_800_to_2500_nm": 59}, "structure": {"cell": {"a": 4.645, "b": 12.542, "c": 4.592}, "sites": [["La", "2a", 0, 0, 0], ["Zn", "4j", 0, 0.4043, 0.5], ["Ga", "4i", 0, 0.3051, 0], ["Ga", "4j", 0, 0.1847, 0.5]], "relaxed_in": "r²SCAN", "starting_structure": "a calculated one from the Alexandria database"}, "ground_state": {"method": "r²SCAN", "program": "dft", "energy_above_hull_meV_per_atom": 101, "magnetic_order": "none"}, "notes_on_the_results": {"notes": ["The free electrons' plasma energy is 6.25 eV (7.4 along a, 3.7 along b and 7.0 along c). The plasmon is given for light polarised along a, where the crystal conducts best. With the transitions between bands, the lowest plasmon lies at 13.11 eV, where that polarisation's ε₁ rises through zero and ε₂, with the free electrons' part, is 0.26.", "For light polarised along a, the ε₂ of the transitions between bands is already over 1 at 0.3 eV, the lowest energy that is looked at, so no onset is given. A clear window, in which it stays under 1 just above the plasmon, is looked for only where the plasmon lies under 5 eV.", "At 633 nm, by axis, ε is −25 + 18i along a, −0.87 + 28i along b and −25 + 20i along c. Depending on the polarisation, it reflects 80% along a, 60% along b and 80% along c, a contrast of 21 points by the unrounded values.", "The absorption of a small sphere of it in water has no strong, clear peak between 0.5 and 5 eV, but rises to 64 μm² per μm³ by 5 eV. The sphere's plasmon needs ε₁ near −3.5 and a small ε₂.", "From 0.57 eV to 1.54 eV, ε₁ is negative for one polarisation and positive for another, and that is the widest of several such stretches. But to count as hyperbolic it has to be larger in size than ε₂ in both, and no such range is 0.05 eV wide. Within that stretch it comes nearest at 0.76 eV, where ε is −116 + 100i along a, 16 + 50i along b and −101 + 102i along c."]}, "run_times": {"this_property": ["r²SCAN single point with independent-particle optics (7 atoms, 480 k-points, 240-point k-mesh for the optics, 97 bands, k·p interpolation between the k-points): 3.0 min on 4 vCPUs (Intel Xeon)."]}}